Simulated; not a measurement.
{"material": "amorphous As₅₀In₁₀Ge₈Se₃₂", "nominal_atomic_percent": {"As": 50.0, "Ge": 8.0, "In": 10.0, "Se": 32.0}, "how_its_cells_were_made": "A learned potential (a NEP) cooled 6 melts of about 100 atoms (starting temperature 1200 K) at 0.7 K/ps, under 0.3 GPa, and another, PET-MAD, annealed them. VASP, in r²SCAN+rVV10 without spin, then relaxed each glass's atoms and volume at 0 K. The melts were cooled under a load, which was chosen to bring six trial glasses near their measured densities. So fast a quench leaves more disorder than a real glass has, and the composition may really crystallise or unmix.", "cell": "Number 3 of 6. One cell's values scatter about the glass's.", "atoms_in_the_cell": {"As": 50, "Ge": 8, "In": 10, "Se": 32}, "structure": {"method": "A learned potential's quench, last relaxed in r²SCAN+rVV10 by our DFT code.", "cubic_cell_side_angstrom": 13.876, "positions_angstrom": {"As": [[2.92, 1.86, 11.43], [9.69, 3.11, 8.4], [8.34, 8.12, 3.71], [1.94, 1.8, 4.92], [6.6, 12.76, 0.72], [6.55, 8.82, 5.31], [11.78, 4.32, 7.73], [13.34, 2.36, 7.99], [8.7, 11.02, 9.85], [4.37, 3.86, 11.02], [8.8, 13.6, 9.57], [5.93, 3.05, 9.22], [2.43, 9.31, 5.47], [4.59, 3.31, 7.17], [5.45, 6.75, 6.06], [4.86, 0.16, 5.81], [3.57, 11.67, 12.59], [5.24, 13.55, 12.65], [1.78, 8.92, 10.35], [1.42, 0.87, 2.59], [2.29, 5.44, 6.14], [8.1, 5.07, 8.06], [9.3, 4.34, 5.16], [2.86, 1.6, 7.95], [5.72, 13.02, 7.91], [3.01, 12.46, 10.23], [2.19, 10.65, 8.72], [13.48, 2.42, 5.49], [3.55, 1.26, 13.73], [4.74, 0.85, 9.49], [6.4, 2.08, 6.0], [6.63, 8.26, 9.31], [8.47, 5.67, 10.46], [4.49, 7.68, 8.17], [0.99, 5.26, 12.23], [12.69, 4.92, 13.44], [7.75, 0.27, 7.27], [10.1, 3.81, 10.73], [3.41, 7.14, 4.72], [13.11, 13.52, 2.84], [2.78, 12.69, 2.31], [11.97, 5.32, 10.0], [0.74, 2.96, 11.21], [4.04, 9.91, 7.25], [6.23, 10.59, 10.1], [9.72, 6.9, 7.36], [2.88, 4.0, 4.23], [10.32, 7.25, 9.74], [1.48, 3.56, 8.87], [2.0, 13.2, 13.84]], "Ge": [[12.4, 11.38, 7.15], [6.84, 8.1, 1.71], [12.83, 7.19, 0.5], [13.01, 0.01, 5.26], [0.47, 8.24, 6.57], [7.98, 8.68, 7.29], [3.54, 7.29, 0.32], [5.08, 13.58, 2.46]], "In": [[6.65, 5.89, 12.76], [1.35, 5.18, 2.43], [13.78, 10.74, 10.93], [9.42, 2.09, 12.94], [7.55, 2.7, 2.43], [6.01, 9.5, 12.54], [10.94, 3.87, 2.32], [11.56, 10.07, 3.5], [10.9, 9.76, 13.38], [11.24, 13.07, 12.25]], "Se": [[5.27, 9.82, 1.21], [0.51, 7.48, 8.84], [10.96, 12.89, 6.0], [12.12, 9.19, 6.02], [0.56, 12.52, 6.65], [11.83, 10.43, 9.22], [12.97, 11.41, 13.34], [11.77, 1.33, 13.51], [2.65, 4.78, 0.05], [0.79, 13.23, 10.54], [7.74, 1.12, 11.14], [11.01, 5.68, 4.12], [0.66, 7.66, 2.06], [8.33, 0.5, 1.11], [8.99, 4.22, 0.59], [7.37, 4.95, 3.92], [13.39, 3.51, 1.43], [8.12, 8.0, 13.48], [0.05, 6.11, 5.61], [5.07, 2.04, 2.86], [4.59, 7.29, 11.88], [9.78, 2.17, 4.02], [9.17, 11.55, 12.78], [5.5, 6.1, 1.5], [6.05, 12.53, 4.37], [11.09, 0.17, 9.74], [13.79, 11.23, 2.98], [12.35, 7.95, 12.14], [8.99, 10.48, 3.57], [6.02, 3.37, 12.7], [10.95, 8.19, 1.64], [8.71, 10.92, 7.36]]}}, "density": {"method": "The volume that VASP's r²SCAN+rVV10 gave after the learned potential's quench.", "known_error": "It was about 4% under the measured density in 32 chalcogenide glasses and films.", "g_per_cm3": 4.97}, "thermal_conductivity": {"method": "Calculated by the harmonic theory of Allen and Feldman, in r²SCAN+rVV10 without spin, by our plane-wave PAW DFT code. That relaxed the cell's atoms again at its volume, to 0.003 eV/Å, and found its force constants by perturbation theory, at 300 eV and Γ. They were interpolated to 4×4×4 wavevectors, with the long-ranged forces of the Born charges. A mode's diffusivity sums its couplings to the others by the heat flux, and we gave that sum's delta function a Gaussian's standard deviation of 0.45 meV, which is four spacings of the lower half of the modes. The modes have Bose–Einstein statistics, and the structure is frozen at every temperature. Anharmonicity, the long free paths of sound waves, any electrons' heat and a film's interfaces are left out.", "known_error": "It usually reads low, and it failed its check on changes. For about 35 chalcogenide glasses and films at room temperature, it gave a median of about 0.75 of the measured value, and 0.6 to 1.15 for eight in ten. Most bulk selenides read about 0.7, as did Ge₂Sb₂Te₅, the best-measured film, while one laboratory's films and two Te-rich glasses mostly read high. It followed the changes among bulk Ge–Ga–Se glasses, but among like tellurides it did worse than assuming none. Other temperatures are unchecked, and many such glasses soften or crystallise below 600 K.", "at_300_k_w_per_m_k": 0.178, "along_x_y_and_z_at_300_k_w_per_m_k": [0.172, 0.161, 0.2], "by_temperature_w_per_m_k": {"100 K": 0.159, "150 K": 0.17, "200 K": 0.174, "250 K": 0.176, "300 K": 0.178, "400 K": 0.179, "500 K": 0.18, "600 K": 0.18}}, "dielectric_response": {"method": "Perturbation theory in r²SCAN+rVV10 by our DFT code, on one shifted k-point, with the ions' part from the harmonic modes at Γ. One soft mode can dominate that part in a cell.", "known_error": "These weren't checked against measurements, and defect levels in a quenched cell's gap can inflate them. In 99 chalcogenide cells the electronic constant was a median 6% above that of a method in VASP, and the static one 9%. In this cell, the program warned that the k-points may be too few for this response.", "electronic_dielectric_constant": 11.3, "static_dielectric_constant": 16.4, "mean_born_charges_e": {"As": 0.22, "Ge": 2.23, "In": 3.12, "Se": -1.87}}, "run_times": ["r²SCAN+rVV10 relaxation, perturbation theory with a field and Allen–Feldman sums in our DFT code (100 atoms): 1,120 s on 16 vCPUs (AMD EPYC)."]}